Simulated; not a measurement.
{"formula": "C14H18BrNO3", "space_group": "P-1", "property": "Bader charges", "method": {"name": "r²SCAN+rVV10, with Bader's analysis of the density", "program": "our DFT code", "known_error": "In our tests on over 100 crystals, our DFT code's and VASP's mean charges of an element differed by 0.01 e in the median, and by about 0.3 e at most, in perchlorates, where our DFT code's match a calculation with all the electrons."}, "notes": ["Sites are numbered by element in the order of the structure's list, and are given only where an element's atoms differ by 0.05 e or more.", "A Bader charge is not an oxidation state: in a salt it's usually smaller, and in an alloy it also counts how the atoms share the space.", "Our own script averages the atoms' charges, and gives any maximum of the density on a bond between two like atoms of a non-metal or metalloid to those atoms.", "The remaining notes are on the crystal's structure and ground state.", "In a crystal of molecules, the gap in r²SCAN+rVV10 was typically 35 to 45% narrower than by G₀W₀ in our tests."], "values": {"mean_charges_e": {"C": 0.26, "H": 0.07, "O": -1.2, "N": -1.27, "Br": -0.12}, "charges_of_unlike_sites_e": {"C1": 0.0, "C2": 0.42, "C3": -0.03, "C4": 1.66, "C5": 0.41, "C6": -0.04, "C7": -0.01, "C8": 0.0, "C9": 0.45, "C10": -0.12, "C11": 1.03, "C12": -0.07, "C13": -0.03, "C14": 0.0, "H1": 0.04, "H2": 0.03, "H3": 0.03, "H4": 0.05, "H5": 0.03, "H6": 0.03, "H7": 0.08, "H8": 0.02, "H9": 0.02, "H10": 0.06, "H11": 0.06, "H12": 0.07, "H13": 0.08, "H14": 0.46, "H15": 0.07, "H16": 0.06, "H17": 0.06, "H18": 0.06, "O1": -1.24, "O2": -1.15, "O3": -1.21}, "mean_basin_volumes_Å3": {"C": 9.2, "H": 6.4, "O": 16.6, "N": 13.2, "Br": 35.7}}, "structure": {"cell": {"a": 6.687, "b": 9.94, "c": 11.245, "alpha": 87.18, "beta": 79.14, "gamma": 72.99}, "sites": [["C", "2i", 0.0275, 0.3801, 0.3891], ["C", "2i", 0.0462, 0.2664, 0.301], ["C", "2i", 0.0783, 0.3079, 0.8538], ["C", "2i", 0.0695, 0.7572, 0.88], ["C", "2i", 0.125, 0.7326, 0.0974], ["C", "2i", 0.2085, 0.8587, 0.3116], ["C", "2i", 0.2182, 0.6857, 0.9653], ["C", "2i", 0.2405, 0.9064, 0.4185], ["C", "2i", 0.3118, 0.7195, 0.2723], ["C", "2i", 0.3717, 0.8162, 0.4881], ["C", "2i", 0.4289, 0.7222, 0.9276], ["C", "2i", 0.427, 0.8694, 0.9503], ["C", "2i", 0.4466, 0.6306, 0.3441], ["C", "2i", 0.4759, 0.6782, 0.4514], ["H", "2i", -0.0163, 0.1827, 0.3442], ["H", "2i", 0.0477, 0.422, 0.8567], ["H", "2i", 0.0984, 0.4602, 0.3457], ["H", "2i", 0.0906, 0.8468, 0.1005], ["H", "2i", 0.1103, 0.3332, 0.4627], ["H", "2i", 0.1382, 0.2733, 0.7597], ["H", "2i", 0.1054, 0.9317, 0.2588], ["H", "2i", 0.1385, 0.5701, 0.5713], ["H", "2i", 0.2028, 0.2588, 0.906], ["H", "2i", 0.1636, 1.0143, 0.4474], ["H", "2i", 0.2095, 0.2212, 0.2555], ["H", "2i", 0.2541, 0.5717, 0.9565], ["H", "2i", 0.2843, 0.9464, 0.9294], ["H", "2i", 0.3514, 0.562, 0.1543], ["H", "2i", 0.4218, 0.8812, 0.0472], ["H", "2i", 0.4215, 0.3919, 0.4938], ["H", "2i", 0.4283, 0.1106, 0.0991], ["H", "2i", 0.4692, 0.4766, 0.6864], ["O", "2i", 0.0415, 0.1218, 0.109], ["O", "2i", 0.0809, 0.6714, 0.7902], ["O", "2i", 0.4097, 0.3666, 0.1176], ["N", "2i", 0.2953, 0.6684, 0.1642], ["Br", "2i", 0.4079, 0.8844, 0.6357]], "relaxed_in": "r²SCAN+rVV10", "starting_structure": "a measured one from the Crystallography Open Database"}, "ground_state": {"method": "r²SCAN+rVV10", "program": "our DFT code", "energy_above_hull_meV_per_atom": 197, "magnetic_order": "none"}, "notes_on_the_results": {"notes": ["The basins leave out 2% of the cell, where the density is under 0.001 electrons per bohr³.", "The remaining notes are on the crystal's structure and ground state.", "Its volume ends 9% smaller than in the measured structure from which it began. The calculation leaves out thermal and zero-point expansion."]}, "run_times": {"this_property": ["Our DFT code, r²SCAN+rVV10 single point with Bader charges (74 atoms, 60 k-points): 54 s on 16 vCPUs (AMD EPYC)."]}}